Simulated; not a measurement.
{"formula": "YbRe3O12", "space_group": "P6_3/m", "property": "vacancy", "of": {"defect": "Re vacancy", "charge": 0}, "method": {"name": "r²SCAN supercell, relaxed in a fixed cell", "program": "dft", "known_error": "In 25 pure metals the vacancy's energy was 0.3 eV from the measured one on average and up to 1.1 eV off, and five vacancies other than O's in compounds with a gap were 0.2 to 1.1 eV too low; no alloy or metallic compound was checked, and of magnetic compounds only two oxides, whose O vacancies were 0.3 and 0.9 eV too high."}, "notes": ["It is in a ferromagnetic supercell of 128 atoms that repeats every 11.7 Å.", "Without a U, a semilocal functional misjudges the 4f shell of Yb. So a vacancy that changes the number of 4f electrons may be 1 eV or more off, and in an oxide one that adds to them is probably too cheap.", "In the compound the chemical potential of Re is at most its element's, and wherever it is lower, the vacancy costs less by as much.", "This functional tends to spread electrons that may really be localised, with a distortion and a deep level, and no starting structure was made to localise a single one.", "Only the neutral defect was calculated, though in a crystal with a gap a charged one may cost less.", "The values leave out spin–orbit coupling.", "The remaining notes are on the crystal's structure and ground state.", "r²SCAN binds trivalent Yb too weakly, by about 0.6 eV for each Yb atom beyond its usual error, and divalent YbCl₂ by 0.4, in our tests against measurement. It also puts Yb's filled 4f levels too high, which narrows the gap of a compound of divalent Yb or closes it.", "Beside the open 4f shell of trivalent Ce, Eu or Yb, the gap in r²SCAN usually opens at the 4f levels, and was 4 to 8 times too narrow in our tests on five oxides.", "With spin–orbit coupling a gap in r²SCAN is usually too narrow, so it needn't be nearer the real one than the gap without.", "r²SCAN can choose the wrong magnetic order, or give one to a crystal that really has none."], "caution": "The crystal's structure or ground state is in some doubt; see the notes after the results.", "structure": {"cell": {"a": 9.995, "c": 6.041}, "sites": [["Yb", "2c", "1/3", "2/3", 0.25], ["Re", "6h", 0.3969, 0.0922, 0.25], ["O", "6h", 0.1073, 0.4008, 0.25], ["O", "6h", 0.2754, 0.165, 0.25], ["O", "12i", 0.1576, 0.6427, 0.5169]], "relaxed_in": "r²SCAN", "starting_structure": "a calculated one from the Materials Project"}, "values": {"formation_energy_with_its_atom_put_in_its_element_eV": 6.98, "the_same_with_no_atom_moved_eV": 17.59, "element_as": "hcp Re (space group P6_3/mmc)", "change_of_net_moment_muB": 3.0}, "ground_state": {"method": "r²SCAN", "program": "dft", "energy_above_hull_meV_per_atom": 0, "magnetic_order": "ferromagnetic", "kind_of_order_is_decided_in_this_method": false}, "notes_on_the_results": {"notes": ["A magnetic order or a slight distortion makes its Re atoms unlike, and this is the cheapest that was calculated.", "Relaxing moves the nearest atoms: 4 O by between 0.80 Å inwards and 0.79 Å outwards. That counts only the distance from the site, and the whole move is up to 2.71 Å. The distances that shorten by 0.4 Å or more, to under 3.6 Å, are 2 O–O from 2.82 to 1.21 Å, 2 O–O from 3.52 to 2.91 Å, 2 O–O from 3.87 to 3.18 Å, 1 O–O from 6.00 to 3.29 Å and 1 O–O from 4.16 to 3.32 Å.", "The crystal's gap in r²SCAN is 0.92 eV, and the vacancy leaves 26.0 electrons in it, about 0.5 eV above the valence band, and 1.0 electrons in the conduction band or near it. Electrons or holes crowd the band of so small a cell, and an estimate of that, 0.64 eV, has been taken off the energy. Even so, the vacancy's energy can lie 0.5 eV from a lone one's.", "A learned potential (PET-OMat) gave DFT its first guess. It also pushed the atoms around this vacancy to look for other minima, and the lowest that it reached in that way led DFT to a higher form. Nine further starting structures for DFT, on one of the sites, had a new bond or two between the vacancy's anions, or one anion moved into the empty site. Those gave no clearly lower form. Also relaxed: Re from a pushed guess, 0.33 eV higher (its largest move is O's 1.94 Å, its shortest new contact is O–O at 1.20 Å and its highest filled level lies about 0.6 eV above the valence band); Re from a starting structure with bonded anions, 3.24 eV higher (its largest move is O's 2.27 Å, its shortest new contact is O–O at 1.24 Å and its highest filled level lies about 0.6 eV above the valence band); Re from a starting structure with an anion in the empty site, 4.35 eV higher (its largest move is O's 1.86 Å, its shortest new contact is O–O at 1.27 Å and its highest filled level lies about 0.5 eV above the valence band); Re from a starting structure with an anion in the empty site, 4.50 eV higher; Re from a starting structure with bonded anions, 4.82 eV higher; Re from a starting structure with bonded anions, 4.91 eV higher; Re from the undistorted crystal, 4.96 eV higher; Re from a starting structure with bonded anions, 5.24 eV higher; Re from a starting structure with an anion in the empty site, 5.56 eV higher. Further sites were relaxed only with that potential, which puts another Re and a third Re higher, though it can misrank them.", "The remaining notes are on the crystal's structure and ground state.", "The magnetic order is undecided, since the lowest states are too close to rank with confidence.", "A distortion to a lower symmetry shifts atoms by up to 0.02 Å, which is averaged out in the structure that is given.", "The ground state's band edges weren't searched for again with spin–orbit coupling, so its gap with that may be too wide."]}, "run_times": {"this_property": ["The learned potential PET-OMat, relaxations of a supercell with a vacancy (127 atoms, 3 defect positions): 9.3 min on 16 vCPUs (AMD EPYC).", "r²SCAN relaxation in a fixed cell, 17 runs (9 k-points, spin-polarised): from 6.5 min (127 atoms, 6 steps) to 88 min (127 atoms, 60 steps) on 16 vCPUs (AMD EPYC), summing to 7.1 h.", "r²SCAN single point, 21 runs (spin-polarised): from 45 s (64 atoms, 18 k-points) to 10 min (128 atoms, 24 k-points) on 16 vCPUs (AMD EPYC), summing to 2.1 h.", "Together these used 148 vCPU-hours.", "Its runs, timed or not, include those on the perfect crystal, but not any shared ones behind its element's energy."]}}